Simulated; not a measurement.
{"formula": "PtCu4Si", "space_group": "C2/m", "property": "band gap", "method": {"name": "HSE06, without phonons or spin–orbit coupling", "program": "dft", "known_error": "In our tests HSE06 closed several narrow gaps, of up to 0.3 eV, and an optical one of 0.75 eV. A zero can also be false where the real crystal has a lower symmetry."}, "values": {"band_gap_eV": 0.0, "band_gap_with_spin_orbit_eV": null}, "structure": {"cell": {"a": 8.366, "b": 3.868, "c": 4.987, "beta": 113.91}, "sites": [["Pt", "2a", 0, 0, 0], ["Cu", "4i", 0.3138, 0, 0.6618], ["Cu", "4i", 0.3493, 0, 0.188], ["Si", "2c", 0, 0, 0.5]], "relaxed_in": "r²SCAN", "starting_structure": "a calculated one from the Alexandria database"}, "ground_state": {"method": "r²SCAN", "program": "dft", "energy_above_hull_meV_per_atom": 55, "band_gap_eV": 0.0, "band_gap_with_spin_orbit_eV": 0.0, "magnetic_order": "none"}, "notes_on_the_results": {"notes": ["HSE06 with spin–orbit coupling wasn't run, since so plain a metal would have no gap with it either."]}, "run_times": {"this_property": ["HSE06 single point with band energies (6 atoms, 196 k-points, bands at 6 k-points): 13 s on 16 vCPUs (AMD EPYC)."]}}